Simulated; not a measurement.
{"formula": "C16H12N2S", "space_group": "P-1", "property": "orbital make-up of the electronic states", "method": {"name": "r²SCAN+rVV10, with Löwdin's projections of the states", "program": "our DFT code", "known_error": "In our tests on 61 crystals, our DFT code and VASP agreed within 0.05 eV on a centre and 1 point on a share nine times in ten, but another choice of orbitals often changes a share by 10 to 60% of itself, and typically moves a centre by 0.1 eV, or by 0.3 for an early metal's d and 0.7 for a metal's p."}, "notes": ["Our DFT code projects the states on free atoms' orbitals, made orthogonal by Löwdin's method, and our own script averages over energy, so counts and shares are approximate.", "A shell's centre is the mean energy of the middle 80% of its filled states, over all its element's atoms, and its marks are the means around their 10% and 90% points. Its count includes its share of the bonds, so a formally empty shell has one too.", "What a shell has below the lowest energy that is counted, as in the 2s bands of N, O and F, is left out, so its count can be short.", "Energies are from the valence-band top, and states are counted down to −12 eV. A shell may have gaps between its marks, so its centre is a mean and needn't be a level. Weight in a distant band can pull a mark far out, and the centre too.", "The shares of the highest filled and the lowest empty state are means over any states that are degenerate with them. Those within 0.3 eV can differ, since a flatter band nearby can outweigh that state.", "The rest of the states lies in shells that aren't named, such as most elements' outer s, or in no orbital, as between the atoms.", "The remaining notes are on the crystal's structure and ground state.", "In a crystal of molecules, the gap in r²SCAN+rVV10 was typically 35 to 45% narrower than by G₀W₀ in our tests."], "structure": {"cell": {"a": 7.913, "b": 8.825, "c": 10.165, "alpha": 105.06, "beta": 104.01, "gamma": 105.12}, "sites": [["C", "2i", 0.0463, 0.2225, 0.0251], ["C", "2i", 0.0629, 0.351, 0.1449], ["C", "2i", 0.0755, 0.5785, 0.8565], ["C", "2i", 0.1084, 0.8333, 0.0981], ["C", "2i", 0.1971, 0.5798, 0.3778], ["C", "2i", 0.2237, 0.4258, 0.2848], ["C", "2i", 0.2314, 0.6339, 0.9789], ["C", "2i", 0.2262, 0.3019, 0.3675], ["C", "2i", 0.2457, 0.7614, 0.1], ["C", "2i", 0.2445, 0.0787, 0.6247], ["C", "2i", 0.2655, 0.0938, 0.768], ["C", "2i", 0.2619, 0.9416, 0.5322], ["C", "2i", 0.3081, 0.9721, 0.8194], ["C", "2i", 0.3021, 0.8178, 0.5834], ["C", "2i", 0.3295, 0.8359, 0.7286], ["C", "2i", 0.3972, 0.476, 0.2548], ["H", "2i", 0.0894, 0.2566, 0.3778], ["H", "2i", 0.1189, 0.9307, 0.1932], ["H", "2i", 0.1541, 0.1674, 0.0272], ["H", "2i", 0.2156, 0.1753, 0.5858], ["H", "2i", 0.2537, 0.2029, 0.8388], ["H", "2i", 0.2571, 0.1968, 0.3075], ["H", "2i", 0.247, 0.93, 0.4208], ["H", "2i", 0.3273, 0.983, 0.9314], ["H", "2i", 0.3387, 0.5787, 0.9802], ["H", "2i", 0.3323, 0.364, 0.4736], ["H", "2i", 0.3647, 0.7412, 0.7674], ["H", "2i", 0.3658, 0.8043, 0.1964], ["N", "2i", 0.3237, 0.6787, 0.4942], ["N", "2i", 0.47, 0.4894, 0.7756], ["S", "2i", 0.0289, 0.4169, 0.6942]], "relaxed_in": "r²SCAN+rVV10", "starting_structure": "a measured one from the Crystallography Open Database"}, "values": {"filled_shells": {"C 2p": {"electrons_per_atom": 2.8, "centre_eV": -4.98, "lower_mark_eV": -9.5, "upper_mark_eV": -1.3}, "H 1s": {"electrons_per_atom": 0.7, "centre_eV": -5.63, "lower_mark_eV": -9.5, "upper_mark_eV": -3.3}, "N 2p": {"electrons_per_atom": 3.5, "centre_eV": -3.8, "lower_mark_eV": -7.8, "upper_mark_eV": -1.2}, "S 3p": {"electrons_per_atom": 3.9, "centre_eV": -3.37, "lower_mark_eV": -7.6, "upper_mark_eV": -0.2}}, "shares_within_0.3_eV_of_the_valence_band_top_percent": {"C 2p": 51, "S 3p": 34, "N 2p": 13, "the rest": 2}, "shares_within_0.3_eV_of_the_conduction_band_bottom_percent": {"C 2p": 66, "N 2p": 20, "S 3p": 3, "H 1s": 1, "the rest": 10}, "shares_of_the_highest_filled_state_percent": {"C 2p": 49, "S 3p": 38, "N 2p": 12, "the rest": 2}, "shares_of_the_lowest_empty_state_percent": {"C 2p": 65, "N 2p": 20, "S 3p": 3, "H 1s": 1, "the rest": 11}}, "ground_state": {"method": "r²SCAN+rVV10", "program": "our DFT code", "energy_above_hull_meV_per_atom": 233, "magnetic_order": "none"}, "notes_on_the_results": {"notes": ["The remaining notes are on the crystal's structure and ground state.", "Its volume ends 8% smaller than in the measured structure from which it began. The calculation leaves out thermal and zero-point expansion."]}, "run_times": {"this_property": ["Our DFT code, r²SCAN+rVV10 single point with density of states (62 atoms, 48 k-points, 336-point k-mesh for the density of states): 5.9 min on 16 vCPUs (Intel Xeon)."]}}